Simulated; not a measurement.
{"formula": "BAs", "space_group": "F-43m", "property": "a U for most anions' p and metals' d shells, and the gap", "method": {"name": "ACBN0, starting from the crystal as relaxed in r²SCAN", "program": "Octopus 16.4; Quantum ESPRESSO 7.5", "run_in": "PBEsol+U by ACBN0", "as_run": ["Octopus calculated a U, less its J, for each shell below, from its own orbitals and occupations by ACBN0, self-consistently in PBEsol, without spin or spin–orbit coupling and with no atom moved."], "by_quantity": ["band gap: PBEsol with ACBN0's U's"], "in_general": "ACBN0 gives most anions' p shells and most metals' filled or filling d shells a U, from their Hartree–Fock energy, self-consistently in PBEsol without spin–orbit coupling. Its orbitals aren't orthogonalised, which can change gaps by 1 eV. A magnet starts from its ground state's order, and its orbitals' states aren't searched. On 67 crystals, four magnetic, our tests missed measured gaps by 0.5 eV on average, and by up to 2.4. Octopus calculates the U's and the bands, and Quantum ESPRESSO checks the gap with the same U's. Our own scripts read the gaps from them."}, "notes": ["Octopus calculated a U, less its J, for each shell below, from its own orbitals and occupations by ACBN0, self-consistently in PBEsol, without spin or spin–orbit coupling and with no atom moved.", "Hubbard U: As 4p 3.56 eV. No other shell gets one. A state counts towards a U by its share on that shell, so the U is smaller, often by half, where the shell's band mixes with another.", "The band edges were sought on the k-mesh, and at the ground state's own edges and nearest valleys."], "values": {"band_gap_by_ACBN0_in_eV": 1.3, "mean_U_of_the_most_electronegative_anion's_p_shell_by_ACBN0_in_eV": 3.6}, "structure": {"cell": {"a": 4.784}, "sites": [["B", "4a", 0, 0, 0], ["As", "4c", 0.25, 0.25, 0.25]], "relaxed_in": "r²SCAN", "starting_structure": "a measured one from the Crystallography Open Database"}, "notes_on_the_results": {"notes": ["Band gap: those U's give 1.30 eV (Quantum ESPRESSO, which checks it, gives 1.29 eV). It is indirect, and the least direct one is 3.37 eV. In plain PBEsol, on the same structure, the gap is 1.09 eV."]}, "run_times": {"this_calculation": ["Octopus, PBEsol ACBN0 self-consistent DFT+U ground state with a second run without U (2 atoms, 4×4×4 k-mesh, 20×20×20 real-space grid): 53 s on 16 vCPUs (Intel Xeon)."]}}